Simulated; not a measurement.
{"material": "amorphous SiO₂/largely crystalline HfO₂ with an oxide layer of Pa", "family": "dipole layers between amorphous silica and largely crystalline hafnia", "design": {"dopant": "Pa", "codopant": null, "share": 50}, "added_cations_1e14_per_cm2": {"Pa": 7.26}, "method": "Learned potentials made this structure. NEP89 quenched the two films, and PET-MAD relaxed them, and then, with every mass set to 25 u, melted the middle of the stack at 5000 K, held it at 3200 K for 4.5 ps, cooled it to 1400 K in 9 ps and then to 100 K, and relaxed it. r²SCAN at 500 eV (PAW, Γ point, dipole correction) then relaxed it for up to 12 steps, towards 0.12 eV/Å. Atoms tagged 0 stayed where the potentials put them, and those tagged 2 moved as one body. The undoped stacks' and crystalline oxides' values were calculated beforehand in the DFT code, with the same PAW files. A threshold shift is the vacuum step of a blank, which is the same stack with a layer of HfO₂, less this stack's.", "check_against_measurements": "This method missed its check: for six elements, differences between mean shifts were 0.32 V off, where 0.25 was allowed and predicting no change gives 0.44. That supports a large change's direction, and not its size. The other quantities are unchecked. No measured shift was compared for Pa.", "limits": "There is no silicon channel, gate metal or fixed charge, and the layer was put at the interface by hand. The potentials have no explicit long-range electrostatics. PET-MAD's energies favour large dipoles more than r²SCAN's do, so it probably exaggerates differences between layers. The slab's free faces can set its gap. The melt's height is fixed by an assumed volume for each oxide, which the added thickness mostly repeats.", "note": "This is one small glass. Its step scatters from glass to glass by 0.6 to 1.2 V, depending on the layer, so only the mean of many is a prediction. A state's shares are as the DFT code divides it among the atoms, and another division would give other shares.", "zero_of_the_shifts": "The blank only adds HfO₂ to HfO₂, which should shift nothing, yet its vacuum step lies 0.26 ± 0.05 V from that of the stack with no layer, for an unknown cause. So the zero of these shifts is unsure by about that much, and those from the blank were mostly more negative than the measured ones.", "threshold_shift_of_all_cells_V": {"mean": -0.263, "standard_error": 0.056, "cells": 127, "mean_from_the_stack_with_no_layer": 0.001}, "r2SCAN": {"vacuum_step_hafnia_less_silica_eV": -0.757, "slab_gap_eV": 2.801, "highest_filled_state_shares": {"Si": 0.0, "O": 0.95, "Hf": 0.04, "Pa": 0.01}, "lowest_empty_state_shares": {"Si": 0.0, "O": 0.1, "Hf": 0.01, "Pa": 0.89}, "threshold_shift_V": -1.156, "largest_force_left_eV_per_angstrom": 0.107, "dopants": {"Pa": {"effective_coordination_number": 5.35, "oxygen_bond_angstrom": 2.171, "share_of_its_oxygens_on_Si": 0.49, "share_of_its_oxygens_on_Hf": 0.4}}, "Si_O_Si_bridges": 39, "oxygens_on_one_Si": 18, "O_O_bonds": 0}, "structure_from_the_learned_potentials": {"cell_angstrom": [10.5, 10.5, 30.0], "elements": "Si Si O O O O Si Si O Si Si Si O O Si O O O O O Si Si Si O Si Si O O Si Si O Si O O O O O Si Si O O O O O O O O O O O Si O Si O O O Si O O O Si O O O O O O O O Si Si O O O O O O O O Hf Hf O Hf Hf O O Hf O O Hf Hf O O O Hf O O O O O O O Hf O O Hf Hf Hf Hf O O Hf Hf O O O Hf Hf O O O O O O Hf O O Hf Hf O O O O Hf O O Hf O O O Hf O Hf O Pa Pa Pa O Pa O O O O O O Pa O O Pa O O Pa O O O O O O Pa O O O", "tags": "0101000101110111110101010110000011101111000110111011010110100001100110101222221122222221122112121212111111122221122122211121221212122111112211111111111111111111111111111111", "positions_angstrom": [[0.085, 1.847, 6.374], [0.99, 8.081, 9.407], [5.733, 1.923, 9.036], [10.323, 0.686, 11.401], [9.48, 2.924, 5.743], [9.494, 8.159, 6.314], [8.336, 3.964, 6.369], [10.294, 9.575, 11.563], [6.788, 7.422, 6.084], [1.963, 2.677, 15.07], [6.801, 1.894, 10.263], [4.239, 0.577, 14.638], [6.843, 3.628, 5.795], [1.875, 4.956, 11.48], [5.693, 7.029, 10.716], [5.392, 0.665, 15.758], [5.325, 5.464, 10.668], [10.184, 9.169, 13.14], [8.656, 5.58, 6.265], [6.133, 7.238, 15.025], [0.212, 9.227, 6.665], [0.192, 2.273, 11.424], [4.4, 2.756, 8.641], [7.492, 1.638, 13.568], [8.275, 7.118, 6.746], [8.718, 7.58, 9.846], [1.104, 8.892, 10.82], [4.267, 8.167, 5.302], [3.259, 9.254, 6.053], [3.869, 7.798, 8.421], [1.657, 8.867, 5.941], [5.261, 3.991, 6.056], [8.621, 0.615, 16.012], [7.367, 7.076, 10.653], [7.556, 9.17, 17.192], [4.216, 2.88, 5.431], [5.458, 7.599, 12.195], [6.186, 3.81, 17.036], [5.604, 4.35, 11.846], [3.515, 3.374, 9.829], [1.594, 2.156, 5.825], [10.28, 0.24, 6.178], [2.362, 7.375, 8.849], [4.897, 7.927, 9.652], [0.593, 1.851, 14.846], [8.092, 7.309, 8.366], [8.243, 1.732, 9.546], [3.263, 1.873, 14.603], [6.634, 0.634, 11.237], [3.715, 9.208, 7.623], [6.602, 0.473, 12.863], [9.017, 8.964, 10.688], [5.203, 6.975, 5.982], [6.575, 3.251, 11.151], [8.313, 3.641, 7.95], [5.458, 0.93, 18.721], [10.286, 8.261, 14.53], [0.012, 2.103, 7.975], [10.259, 6.994, 9.653], [4.516, 6.73, 7.421], [3.172, 1.799, 6.102], [5.078, 5.465, 5.356], [3.427, 1.845, 7.713], [1.82, 2.374, 11.541], [10.181, 3.201, 10.148], [3.462, 0.288, 5.545], [4.916, 3.97, 7.668], [4.358, 6.201, 16.982], [7.231, 9.518, 13.223], [9.313, 2.744, 8.844], [2.811, 3.649, 11.277], [0.502, 9.185, 8.283], [1.997, 3.231, 16.603], [4.285, 4.3, 22.885], [1.808, 2.545, 24.642], [4.617, 6.05, 24.696], [9.867, 2.542, 24.697], [1.808, 6.047, 24.643], [4.863, 3.645, 16.106], [9.531, 6.062, 19.483], [3.174, 9.546, 23.17], [7.057, 9.548, 24.641], [5.762, 7.796, 24.271], [0.511, 4.292, 24.272], [4.285, 0.798, 22.886], [1.757, 7.797, 22.684], [0.51, 7.793, 24.271], [3.317, 7.722, 19.23], [8.065, 0.986, 18.877], [0.513, 0.793, 24.272], [8.425, 9.546, 23.169], [0.436, 6.055, 20.945], [6.117, 7.129, 18.707], [9.537, 0.794, 22.884], [4.188, 2.557, 19.424], [7.007, 7.793, 22.684], [1.886, 4.158, 14.29], [1.808, 9.545, 24.642], [0.448, 9.489, 20.392], [7.059, 6.048, 24.644], [7.148, 2.569, 16.793], [2.892, 9.588, 20.992], [6.868, 4.245, 20.593], [0.404, 2.565, 20.628], [5.648, 2.535, 20.778], [1.719, 7.754, 20.57], [1.646, 4.344, 20.588], [3.174, 6.049, 23.17], [5.76, 0.796, 24.272], [4.616, 9.546, 24.696], [7.055, 2.545, 24.641], [4.02, 9.711, 19.067], [6.803, 0.56, 17.089], [9.868, 6.044, 24.694], [1.757, 4.296, 22.686], [4.538, 9.059, 17.269], [8.424, 2.543, 23.17], [8.424, 6.044, 23.169], [4.614, 2.549, 24.698], [8.041, 9.593, 21.08], [2.925, 2.605, 21.061], [3.278, 9.794, 14.89], [9.535, 4.292, 22.886], [8.192, 2.473, 20.995], [3.174, 2.548, 23.169], [7.007, 0.795, 22.685], [0.211, 0.886, 18.724], [5.759, 4.297, 24.273], [9.45, 2.558, 19.152], [7.005, 4.297, 22.686], [8.145, 6.062, 21.055], [1.757, 0.798, 22.685], [9.536, 7.795, 22.882], [6.982, 7.855, 20.517], [2.949, 0.981, 19.143], [2.947, 6.005, 21.011], [6.882, 0.73, 20.51], [9.068, 6.233, 12.492], [4.286, 7.798, 22.883], [9.867, 9.543, 24.696], [1.469, 0.786, 20.529], [8.539, 7.844, 19.171], [4.339, 6.007, 19.14], [5.647, 9.435, 20.301], [8.982, 2.322, 15.016], [2.833, 8.244, 16.24], [10.353, 9.37, 18.213], [0.702, 6.974, 14.146], [4.565, 5.42, 15.005], [1.962, 9.476, 17.907], [5.669, 4.008, 18.595], [3.464, 6.953, 14.488], [9.736, 3.025, 17.101], [9.63, 4.501, 14.832], [4.126, 3.761, 12.276], [7.327, 7.408, 13.242], [10.0, 3.061, 12.661], [8.776, 7.708, 14.914], [0.486, 4.78, 16.712], [1.792, 6.371, 16.701], [3.136, 4.295, 19.105], [7.345, 7.182, 16.924], [0.565, 7.462, 18.859], [5.022, 0.527, 13.221], [8.314, 4.335, 19.188], [0.378, 4.471, 18.941], [5.613, 5.826, 20.695], [6.893, 5.118, 16.406], [0.285, 5.156, 13.026], [9.332, 6.158, 17.327], [6.166, 5.064, 13.2], [0.379, 8.95, 15.874]]}, "structure_after_r2SCAN": {"cell_angstrom": [10.5, 10.5, 30.0], "elements": "Si Si O O O O Si Si O Si Si Si O O Si O O O O O Si Si Si O Si Si O O Si Si O Si O O O O O Si Si O O O O O O O O O O O Si O Si O O O Si O O O Si O O O O O O O O Si Si O O O O O O O O Hf Hf O Hf Hf O O Hf O O Hf Hf O O O Hf O O O O O O O Hf O O Hf Hf Hf Hf O O Hf Hf O O O Hf Hf O O O O O O Hf O O Hf Hf O O O O Hf O O Hf O O O Hf O Hf O Pa Pa Pa O Pa O O O O O O Pa O O Pa O O Pa O O O O O O Pa O O O", "tags": "0101000101110111110101010110000011101111000110111011010110100001100110101222221122222221122112121212111111122221122122211121221212122111112211111111111111111111111111111111", "positions_angstrom": [[0.085, 1.847, 6.374], [0.998, 8.078, 9.387], [5.733, 1.923, 9.036], [10.336, 0.664, 11.387], [9.48, 2.924, 5.743], [9.494, 8.159, 6.314], [8.336, 3.964, 6.369], [10.344, 9.551, 11.552], [6.788, 7.422, 6.084], [2.153, 2.599, 15.024], [6.832, 1.862, 10.226], [4.392, 0.482, 14.621], [6.843, 3.628, 5.795], [1.943, 4.914, 11.491], [5.724, 7.009, 10.697], [5.553, 0.573, 15.736], [5.345, 5.442, 10.626], [10.308, 9.154, 13.134], [8.656, 5.58, 6.265], [6.355, 7.063, 14.97], [0.212, 9.227, 6.665], [0.24, 2.239, 11.403], [4.4, 2.756, 8.641], [7.643, 1.537, 13.539], [8.275, 7.118, 6.746], [8.747, 7.55, 9.837], [1.142, 8.882, 10.799], [4.267, 8.167, 5.302], [3.259, 9.254, 6.053], [3.869, 7.798, 8.421], [1.657, 8.867, 5.941], [5.261, 3.991, 6.056], [8.833, 0.528, 15.912], [7.408, 7.016, 10.643], [7.786, 9.099, 17.132], [4.216, 2.88, 5.431], [5.556, 7.578, 12.18], [6.392, 3.703, 16.962], [5.666, 4.32, 11.785], [3.525, 3.393, 9.81], [1.594, 2.156, 5.825], [10.28, 0.24, 6.178], [2.362, 7.375, 8.849], [4.911, 7.911, 9.649], [0.776, 1.776, 14.79], [8.092, 7.309, 8.366], [8.261, 1.692, 9.492], [3.454, 1.807, 14.547], [6.703, 0.595, 11.191], [3.715, 9.208, 7.623], [6.746, 0.391, 12.811], [9.052, 8.914, 10.717], [5.203, 6.975, 5.982], [6.656, 3.229, 11.115], [8.313, 3.641, 7.95], [5.683, 0.807, 18.649], [10.415, 8.214, 14.5], [0.012, 2.103, 7.975], [10.282, 6.977, 9.613], [4.516, 6.73, 7.421], [3.172, 1.799, 6.102], [5.078, 5.465, 5.356], [3.427, 1.845, 7.713], [1.873, 2.325, 11.503], [10.176, 3.182, 10.164], [3.462, 0.288, 5.545], [4.916, 3.97, 7.668], [4.502, 6.125, 16.885], [7.4, 9.434, 13.119], [9.313, 2.744, 8.844], [2.868, 3.606, 11.272], [0.502, 9.185, 8.283], [2.208, 3.132, 16.559], [4.485, 4.194, 22.8], [2.008, 2.438, 24.558], [4.817, 5.943, 24.612], [10.067, 2.436, 24.612], [2.008, 5.941, 24.558], [5.065, 3.538, 16.032], [9.733, 5.975, 19.43], [3.374, 9.44, 23.085], [7.257, 9.442, 24.556], [5.962, 7.689, 24.186], [0.711, 4.186, 24.187], [4.485, 0.691, 22.801], [1.957, 7.691, 22.599], [0.71, 7.687, 24.186], [3.516, 7.614, 19.137], [8.287, 0.882, 18.784], [0.713, 0.686, 24.188], [8.625, 9.439, 23.084], [0.642, 5.948, 20.882], [6.329, 7.008, 18.624], [9.737, 0.688, 22.8], [4.402, 2.444, 19.35], [7.207, 7.687, 22.599], [2.054, 4.099, 14.262], [2.008, 9.439, 24.558], [0.647, 9.404, 20.319], [7.259, 5.942, 24.559], [7.368, 2.473, 16.684], [3.09, 9.485, 20.899], [7.066, 4.133, 20.52], [0.613, 2.484, 20.557], [5.853, 2.417, 20.707], [1.922, 7.654, 20.49], [1.855, 4.244, 20.512], [3.374, 5.943, 23.085], [5.96, 0.689, 24.187], [4.816, 9.44, 24.612], [7.255, 2.439, 24.556], [4.223, 9.61, 18.998], [7.021, 0.459, 17.02], [10.068, 5.937, 24.61], [1.957, 4.19, 22.602], [4.697, 8.952, 17.188], [8.624, 2.437, 23.086], [8.624, 5.938, 23.084], [4.814, 2.443, 24.613], [8.236, 9.487, 20.993], [3.128, 2.487, 20.974], [3.411, 9.712, 14.862], [9.735, 4.185, 22.801], [8.402, 2.351, 20.9], [3.374, 2.442, 23.084], [7.207, 0.689, 22.6], [0.426, 0.79, 18.692], [5.959, 4.191, 24.188], [9.66, 2.462, 19.084], [7.204, 4.191, 22.602], [8.341, 5.97, 20.969], [1.957, 0.692, 22.6], [9.735, 7.688, 22.798], [7.178, 7.752, 20.441], [3.163, 0.882, 19.058], [3.154, 5.913, 20.915], [7.099, 0.621, 20.43], [9.196, 6.204, 12.44], [4.486, 7.692, 22.798], [10.067, 9.437, 24.611], [1.688, 0.706, 20.458], [8.726, 7.754, 19.081], [4.538, 5.905, 19.065], [5.847, 9.322, 20.216], [9.181, 2.218, 14.942], [2.997, 8.141, 16.213], [10.514, 9.294, 18.189], [0.828, 6.927, 14.088], [4.7, 5.303, 14.969], [2.114, 9.352, 17.857], [5.891, 3.881, 18.52], [3.642, 6.862, 14.48], [9.938, 2.932, 17.025], [9.848, 4.415, 14.822], [4.208, 3.698, 12.242], [7.431, 7.338, 13.179], [10.103, 3.018, 12.678], [8.895, 7.684, 14.86], [0.68, 4.68, 16.676], [1.934, 6.285, 16.644], [3.357, 4.186, 19.044], [7.566, 7.099, 16.869], [0.737, 7.388, 18.816], [5.178, 0.412, 13.21], [8.526, 4.233, 19.132], [0.583, 4.387, 18.863], [5.805, 5.7, 20.61], [7.056, 5.041, 16.371], [0.388, 5.11, 13.026], [9.51, 6.065, 17.269], [6.255, 5.046, 13.118], [0.552, 8.833, 15.859]]}, "run_times": ["melt and quench of 2 cells with the learned potential PET-MAD, 64 runs (172 atoms): 2,159 to 5,336 s each on 4 vCPUs (AMD EPYC, Intel Xeon).", "r²SCAN relaxation, 128 runs (172 atoms): 265 to 5,356 s each on 16 vCPUs (AMD EPYC, Intel Xeon).", "HSE06 single point, 4 runs (172 atoms): 489 to 1,378 s each on 16 vCPUs (AMD EPYC, Intel Xeon)."]}